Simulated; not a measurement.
{"formula": "LaAsS3", "space_group": "Pna2_1", "property": "surface energy and band edges", "of": {"face": "(0 0 1)", "terminations": ["half a plane of As, with S at 0.30 Å beneath it as cut", "half a plane of As, with S at 0.85 Å beneath it as cut"]}, "method": {"name": "r²SCAN on a slab", "program": "dft"}, "notes": ["The cut leaves half of one plane on each side, and a face that ends in a whole plane can have very different values.", "The cut breaks 8.0 La–S (3.27 to 3.37 Å) and 6.0 As–S (2.27 to 2.32 Å) bonds per nm², for the two new faces together.", "The slab's two sides differ, so its energy and stress are their means, and any pair of numbers is in the order of the terminations.", "The slab is bare and stoichiometric. A learned potential (PET-OMat) chose its cut.", "The remaining notes are on the crystal's structure and ground state.", "The gap in r²SCAN is typically 20 to 30% too narrow, by our tests."], "caution": "Some of these results are doubtful; see the notes after them.", "structure": {"cell": {"a": 7.515, "b": 6.637, "c": 9.602}, "sites": [["La", "4a", 0.1109, 0.0406, 0], ["As", "4a", 0.0415, 0.5381, 0.2138], ["S", "4a", 0.0327, 0.3591, 0.4955], ["S", "4a", 0.1695, 0.8214, 0.3019], ["S", "4a", 0.2017, 0.8502, 0.6826]], "relaxed_in": "r²SCAN", "starting_structure": "a calculated one from the Alexandria database", "slab": {"atoms": 120, "thickness_A": 28.8, "surface_cell": {"a": 7.52, "b": 13.27, "gamma": 90.0}}}, "values": {"mean_surface_energy_J_per_m2": null, "ionisation_energy_eV": null, "electron_affinity_eV": null}, "ground_state": {"method": "r²SCAN", "program": "dft", "energy_above_hull_meV_per_atom": 39, "magnetic_order": "none"}, "notes_on_the_results": {"notes": ["As cut, the slab has an electric field inside, from a polar cut or from charge that passes between its sides, and it wasn't relaxed. Another termination of this face needn't have one. Such a field tilts a slab's levels, and makes its energy depend on its thickness. So its figures are unreliable, and none is given as a value.", "The remaining notes are on the crystal's structure and ground state.", "Another structure of this formula, one built by analogy with a form of LaAsO₃, in space group P2_1/m, lies 33 meV per atom below the crystal."], "on_the_method": {"known_error": "None applies, since it gives no value."}}, "run_times": {"this_property": ["The learned potential PET-OMat, first guess at the structure, which DFT may not use (20 atoms): 13 s on 4 vCPUs (AMD EPYC).", "The learned potential PET-OMat, screening and relaxations of candidate slabs, 4 runs (at most 128 atoms): from 72 s (1 face) to 9.0 min (14 faces) on 16 vCPUs (AMD EPYC), summing to 14 min.", "r²SCAN single point, 22 runs: from 13 s (40 atoms, 6 k-points, cell with vacuum) to 9.0 min (120 atoms, 25 k-points, cell with vacuum) on 16 vCPUs (AMD EPYC), summing to 29 min.", "r²SCAN single point, 8 runs: from 21 s (20 atoms, 36 k-points) to 36 s (40 atoms, 4 k-points, cell with vacuum) on 4 vCPUs (AMD EPYC), summing to 4.0 min.", "r²SCAN single point (120 atoms, 40 k-points, cell with vacuum): 4.1 min on 32 vCPUs (AMD EPYC).", "r²SCAN relaxation in a fixed cell, 10 runs (cell with vacuum): from 29 s (40 atoms, 6 k-points, 7 steps) to 5.1 min (120 atoms, 4 k-points, 9 steps) on 16 vCPUs (AMD EPYC), summing to 15 min.", "r²SCAN single point with band energies, 5 runs (cell with vacuum): from 84 s (60 atoms, 12 k-points, bands at 14 k-points) to 7.7 min (120 atoms, 9 k-points, bands at 14 k-points) on 16 vCPUs (AMD EPYC), summing to 14 min.", "r²SCAN single point with band energies, 2 runs (20 atoms, bands at 1 k-point): 14 s (16 k-points) and 24 s (36 k-points) on 4 vCPUs (AMD EPYC).", "HSE06 single point with band energies (20 atoms, 36 k-points, bands at 1 k-point): 25 s on 32 vCPUs (AMD EPYC).", "HSE06 single point, 5 runs (cell with vacuum): from 53 s (40 atoms, 4 k-points) to 7.9 min (80 atoms, 4 k-points) on 16 vCPUs (AMD EPYC), summing to 13 min.", "Together these used 25 vCPU-hours.", "These runs were for 7 cuts of its faces together."]}}